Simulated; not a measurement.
{"material": "amorphous As₂₇Ge₂₂Te₅₁", "nominal_atomic_percent": {"As": 27.0, "Ge": 22.0, "Te": 51.0}, "how_its_cells_were_made": "A learned potential (a NEP) cooled 6 melts of about 99 atoms (starting temperature 1200 K) at 0.7 K/ps, under 0.3 GPa, and another, PET-MAD, annealed them. VASP, in r²SCAN+rVV10 without spin, then relaxed each glass's atoms and volume at 0 K. The melts were cooled under a load, which was chosen to bring six trial glasses near their measured densities. So fast a quench leaves more disorder than a real glass has, and the composition may really crystallise or unmix.", "cell": "Number 5 of 6. One cell's values scatter about the glass's.", "atoms_in_the_cell": {"As": 28, "Ge": 22, "Te": 52}, "structure": {"method": "A learned potential's quench, last relaxed in r²SCAN+rVV10 by our DFT code.", "cubic_cell_side_angstrom": 14.793, "positions_angstrom": {"As": [[0.44, 4.8, 1.57], [11.48, 3.03, 9.97], [2.55, 3.64, 1.06], [10.78, 3.99, 0.59], [1.92, 1.89, 5.86], [12.98, 11.63, 6.2], [2.63, 12.96, 8.56], [10.97, 8.04, 13.06], [1.84, 1.58, 13.41], [7.6, 9.5, 6.41], [12.5, 11.31, 0.04], [0.58, 6.96, 6.54], [4.67, 12.2, 4.76], [12.21, 8.58, 1.77], [10.04, 11.75, 14.66], [1.42, 5.13, 3.84], [12.6, 7.02, 14.66], [10.39, 12.15, 12.22], [12.13, 3.6, 2.7], [3.11, 9.64, 12.89], [12.54, 1.28, 6.28], [0.14, 3.19, 4.72], [11.93, 7.24, 7.81], [8.51, 10.05, 4.13], [14.29, 8.12, 3.04], [3.69, 4.43, 3.15], [5.41, 10.3, 12.29], [9.61, 14.77, 14.79]], "Ge": [[0.3, 10.42, 3.27], [5.25, 6.34, 11.65], [9.84, 10.15, 7.26], [11.25, 14.66, 4.58], [9.06, 6.42, 10.21], [4.98, 12.31, 8.84], [3.02, 5.39, 14.1], [8.82, 7.61, 3.85], [8.94, 2.38, 0.08], [2.15, 10.6, 9.54], [13.64, 3.97, 9.22], [6.36, 9.5, 3.01], [3.46, 10.06, 0.53], [6.06, 0.48, 1.61], [3.71, 2.19, 4.19], [0.88, 7.23, 1.21], [14.18, 7.79, 8.58], [4.31, 1.61, 12.8], [11.98, 0.62, 0.2], [7.43, 3.14, 9.0], [11.24, 1.13, 8.41], [2.6, 12.5, 6.14]], "Te": [[4.35, 9.6, 4.68], [9.89, 4.5, 8.48], [3.61, 0.25, 2.45], [9.05, 1.21, 4.12], [13.95, 6.15, 10.65], [14.77, 8.23, 13.75], [6.47, 8.07, 13.16], [1.46, 3.93, 12.44], [5.83, 11.14, 1.03], [2.06, 11.84, 11.98], [1.63, 11.69, 1.43], [1.12, 10.33, 5.79], [10.62, 3.62, 4.84], [2.85, 7.07, 10.94], [10.48, 12.56, 6.42], [8.36, 6.92, 6.31], [12.95, 1.09, 2.63], [5.35, 4.2, 13.33], [13.65, 13.62, 14.17], [2.83, 4.85, 9.26], [3.05, 6.07, 6.79], [6.56, 6.26, 9.38], [10.43, 8.78, 9.58], [9.37, 9.23, 14.77], [6.41, 12.65, 6.66], [5.8, 14.49, 13.92], [6.92, 2.97, 1.66], [12.37, 13.91, 9.67], [1.11, 14.35, 4.83], [6.29, 13.79, 10.53], [6.4, 3.93, 6.54], [13.73, 4.82, 6.57], [0.24, 0.49, 11.48], [0.71, 2.08, 9.27], [5.63, 1.41, 5.72], [14.03, 14.04, 7.31], [11.71, 8.93, 5.81], [8.32, 2.66, 12.33], [12.56, 2.89, 13.86], [12.58, 10.56, 12.3], [5.45, 9.84, 9.66], [4.66, 1.25, 10.22], [8.71, 0.69, 8.52], [9.79, 0.16, 12.11], [13.09, 12.09, 3.54], [6.83, 7.02, 2.3], [7.7, 13.65, 2.86], [3.37, 7.73, 1.7], [14.24, 10.31, 9.14], [11.08, 6.58, 3.1], [8.51, 11.02, 10.83], [9.6, 5.7, 12.66]]}}, "density": {"method": "The volume that VASP's r²SCAN+rVV10 gave after the learned potential's quench.", "known_error": "It was about 4% under the measured density in 32 chalcogenide glasses and films.", "g_per_cm3": 5.3}, "thermal_conductivity": {"method": "Calculated by the harmonic theory of Allen and Feldman, in r²SCAN+rVV10 without spin, by our plane-wave PAW DFT code. That relaxed the cell's atoms again at its volume, to 0.003 eV/Å, and found its force constants by perturbation theory, at 300 eV and Γ. They were interpolated to 4×4×4 wavevectors. The long-ranged forces of the Born charges are left out in this cell, where the filled and empty levels at that k-point, which may be a defect's, lie within 0.5 eV, and the levels there are smeared by 0.05 eV. A mode's diffusivity sums its couplings to the others by the heat flux, and we gave that sum's delta function a Gaussian's standard deviation of 0.32 meV, which is four spacings of the lower half of the modes. The modes have Bose–Einstein statistics, and the structure is frozen at every temperature. Anharmonicity, the long free paths of sound waves, any electrons' heat and a film's interfaces are left out.", "known_error": "It usually reads low, and it failed its check on changes. For about 35 chalcogenide glasses and films at room temperature, it gave a median of about 0.75 of the measured value, and 0.6 to 1.15 for eight in ten. Most bulk selenides read about 0.7, as did Ge₂Sb₂Te₅, the best-measured film, while one laboratory's films and two Te-rich glasses mostly read high. It followed the changes among bulk Ge–Ga–Se glasses, but among like tellurides it did worse than assuming none. Other temperatures are unchecked, and many such glasses soften or crystallise below 600 K.", "at_300_k_w_per_m_k": 0.143, "along_x_y_and_z_at_300_k_w_per_m_k": [0.152, 0.145, 0.131], "by_temperature_w_per_m_k": {"100 K": 0.133, "150 K": 0.139, "200 K": 0.141, "250 K": 0.142, "300 K": 0.143, "400 K": 0.143, "500 K": 0.144, "600 K": 0.144}}, "run_times": ["r²SCAN+rVV10 relaxation, perturbation theory and Allen–Feldman sums in our DFT code (102 atoms): 2,784 s on 16 vCPUs (AMD EPYC)."]}